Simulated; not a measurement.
{"formula": "Y2O2Te", "space_group": "I4/mmm", "property": "point defect", "of": {"defect": "interstitial Y"}, "method": {"name": "r²SCAN supercell at one k-point, searched from several starting structures in PBEsol, relaxed in VASP, given its energies by single points in our DFT code, corrected for its size, and set against HSE06's band edges", "program": "VASP 6.6.1 for the supercells' structures, with our DFT code for their energies, our DFT code for the band edges and the permittivity, and pydefect 0.10.1 for the correction", "known_error": "This sort of defect wasn't checked systematically, but donors' levels deeper than 0.1 eV were 0.4 eV from measured ones on average, and anion vacancies' 0.6 eV; formation energies were 0.5 eV off for Schottky and Frenkel pairs, nearly all in halides, and a like calculation of neutral oxygen vacancies was 0.8 eV off. All those tests but the oxygen vacancies' had VASP's energies for the supercells, and not our DFT code's. The cells weren't relaxed again in our DFT code, which would usually change the energies only slightly. A capture's relaxation and emission peak are more sensitive to that."}, "notes": ["Charges from +3 to +1 were calculated, in a supercell of 60 atoms whose images lie 11.1 Å apart. There, at one mean-value k-point, away from Γ, VASP relaxed eight defect structures with PBEsol, and then, with r²SCAN, the best at each charge that the defect held. A relaxation stops, often at its first step in the second functional, once it is predicted to gain under 4 meV more in the first or 8 meV in the second, and that gain is counted. One that runs out of steps may have up to 50 meV left. The size correction (after Kumagai and Oba) uses a static permittivity of 14 to 28 by axis.", "O₂ is taken as no richer than at 1000 K and 1 bar, and all else is at 0 K.", "The remaining notes are on the crystal's structure and ground state.", "The gap in r²SCAN is typically 20 to 30% too narrow, by our tests."], "caution": "Some of these results are doubtful; see the notes after them.", "structure": {"cell": {"a": 3.924, "c": 12.464}, "sites": [["Y", "4e", 0, 0, 0.3367], ["O", "4d", 0, 0.5, 0.25], ["Te", "2a", 0, 0, 0]], "relaxed_in": "r²SCAN", "starting_structure": "a calculated one from the Materials Project"}, "values": {"host_band_gap_eV": 1.65, "stable_charges": [3, 2, 1, 0], "further_charges_may_be_stable": true, "transition_levels": [{"charges": "+3/+2", "above_valence_band_eV": 0.76, "below_conduction_band_eV": 0.89}, {"charges": "+2/+1", "above_valence_band_eV": 1.46, "below_conduction_band_eV": 0.19}, {"charges": "+1/0", "above_valence_band_eV": null, "below_conduction_band_eV": null}], "formation_energy_with_fermi_level_at_valence_band_top_eV": {"+3": 1.81, "+2": 2.57, "+1": 4.03, "0": null}, "formation_energy_with_fermi_level_in_mid_gap_eV": 4.22, "growth_for_these_energies": {"favours_the_defect": "most", "chemical_potentials_from_elements_at_0_K_eV": {"Y": 0.0}, "in_equilibrium_with": ["elemental Y"]}, "opposite_growth": {"chemical_potentials_from_elements_at_0_K_eV": {"Y": -5.06}, "in_equilibrium_with": ["elemental Te", "solid Y₂O₃ from the Materials Project"], "adds_to_formation_energy_eV": 5.06}, "unpaired_electrons": {"+3": 0, "+2": 1, "+1": 0}, "capture_of_a_carrier": {"charge_before": 3, "captures": "electron", "zero_phonon_line_eV": 0.89, "relaxation_energy_eV": 0.41, "mean_phonon_energy_meV": 30, "huang_rhys_factor": 13.5, "classical_barrier_to_nonradiative_capture_eV": 0.14, "emission_peak_if_radiative_eV": 0.48, "emission_width_at_300_K_eV": 0.36}}, "ground_state": {"method": "r²SCAN", "program": "our DFT code", "energy_above_hull_meV_per_atom": 0, "magnetic_order": "none"}, "notes_on_the_results": {"notes": ["Aligned by the mean electrostatic potential, HSE06's valence-band top lies 0.23 eV below r²SCAN's, and its conduction-band bottom 0.01 eV below r²SCAN's, whose gap is 1.43 eV with the supercell's settings. These values leave out spin–orbit coupling, which narrows the ground state's gap by 0.02 eV. Unless it is said below, a deep level stays put while those edges move, so its depth changes by that edge's shift.", "The formation energies and levels are from single points in our DFT code with r²SCAN, at the same k-point, on the structures that VASP relaxed: the perfect cell's and the defect's at charges of +3, +2 and +1. The elements' energies are our DFT code's too, as the chemical potentials are. The structures, the spins, the orbitals that decide which states count, the band masses and the relaxation that follows a capture are VASP's. So are r²SCAN's own gap and band edges above.", "The level (+1/0) isn't settled: at a charge of 0, its electron might trap itself in so polar a crystal, and no distortion that would trap it was calculated. It isn't known whether the defect can turn negative.", "At a charge of +3, it has 4 O at 2.13 to 2.17 Å and 1 Te at 2.72 Å. At a charge of +2, with one unpaired electron and 57% of the atoms' spin on one Y, it has 4 O at 2.14 Å and 1 Te at 2.74 Å, and one Y atom has moved 0.8 Å away from it. At a charge of +1, it has 4 Te at 2.92 to 2.95 Å and 2 Y at 2.94 Å, and 2 Y atoms have moved 0.9 Å away from it.", "At a charge of +3 the defect can capture an electron from the conduction-band bottom, which frees 0.89 eV. The atoms then move, by 3.3 amu^½ Å in mass-weighted distance, and give 0.41 eV to phonons, so the emission peaks at 0.48 eV. Of that relaxation, 0.19 eV is the correction for the cell's size, mostly for the ions' polarisation beyond it. The motion and its forces are only those within the cell. By the forces that set off that motion, the phonons' mean energy is 30 meV, and so the Huang–Rhys factor is 13. That makes the band 0.26 eV wide at half its height in the cold, and 0.36 eV at 300 K. The two states' parabolas cross 0.14 eV up, which is the classical barrier to capture without light. Any error in HSE06's gap passes into these energies. Stiff modes rule the phonons' mean energy, so the Huang–Rhys factor is a lower bound. In our tests in GaN, this method's emission peaks were 0.15 to 0.9 eV too low.", "These further numbers aren't settled. With a calculated band mass of 1.7 free-electron masses, a hydrogen-like model would bind the electron at a charge of 0 by roughly 0.047 eV.", "These numbers aren't settled, and are only for information. With the Fermi level at the valence-band top, the formation energy came out at 5.63 eV or less at a charge of 0. A bound isn't a run's energy, but that of the next charge with a weakly bound carrier added.", "Each charge's spin was chosen at a k-point that splits degenerate levels, and in PBEsol unless another came close there, so a higher one may be the true one. Only its likeliest places were calculated, so a lower one may have been missed. Only the nearest neighbours are listed, so longer bonds may be left out. Where Y has a partly filled d shell, its levels are less sure, since r²SCAN misplaces such a shell."]}, "run_times": {"this_property": ["Our DFT code, r²SCAN single point (5 atoms, 100 k-points): 4 s on 4 vCPUs (AMD EPYC).", "Our DFT code, HSE06 single point with band energies (5 atoms, 147 k-points, bands at 4 k-points): 6.1 min on 16 vCPUs (AMD EPYC).", "Our DFT code, r²SCAN single point with band energies (5 atoms, 243 k-points, bands at 4 k-points): 5 s on 4 vCPUs (AMD EPYC).", "Our DFT code, r²SCAN DFPT Γ-point phonons, permittivity and Born charges with their ground state (5 atoms, 147 k-points, further k-points of its own for the field's response): 34 s on 4 vCPUs (AMD EPYC).", "pydefect, finite-size charge corrections, 13 runs: 2 to 7 s each on 4 vCPUs (AMD EPYC), summing to 36 s.", "Our DFT code, r²SCAN single point, 4 runs (1 k-point): from 17 s (61 atoms, charged cell) to 35 s (61 atoms, spin-polarised, charged cell) on 4 vCPUs (Intel Xeon), summing to 1.7 min.", "Its runs, timed or not, include those on the perfect crystal, and any on an element, but not those behind its hull of competing phases."]}}